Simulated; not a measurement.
{"formula": "ZrAu2", "space_group": "I4/mmm", "property": "relaxed structure and ground state", "method": {"name": "PBEsol", "program": "VASP 6.6.1", "in_general": "The crystal is relaxed with density functional theory in VASP, a plane-wave PAW code, using PBEsol, a GGA functional, with spin. DFT starts from a learned potential's guess (PET-MAD or PET-OMat) where that lies near the starting structure, and from the starting structure too where the guess goes far. A few collinear magnetic orders are tried wherever a moment survives, and the relaxation keeps the starting symmetry unless such an order lowers it. All this is at 0 K, for perfectly ordered crystals, without zero-point energy, spin–orbit coupling, a Hubbard U or long-range dispersion forces. VASP gives the energies, forces and stresses, and our own optimiser moves the atoms and the cell, with the stress corrected for the finite cutoff."}, "structure": {"cell": {"a": 3.542, "c": 8.733}, "sites": [["Zr", "2a", 0, 0, 0], ["Au", "4e", 0, 0, 0.3314]], "relaxed_in": "PBEsol", "starting_structure": "a calculated one from the Materials Project", "before_relaxation": {"space_group": "I4/mmm", "cell": {"a": 3.57, "c": 8.831}, "sites": [["Zr", "2a", 0, 0, 0], ["Au", "4e", 0, 0, 0.3317]]}}, "values": {"volume_Å3_per_atom": 18.26, "density_g_per_cm3": 14.71, "formation_energy_eV_per_atom": -0.639, "band_gap_eV": 0.0, "magnetic_order": "none"}, "notes_on_the_results": {"notes": ["Relaxed ZrAu₂: space group I4/mmm, 3 atoms in the primitive cell, 18.26 Å³ per atom, 14.71 g/cm³", "Neighbours: Zr has 10 Au (2 at 2.89 and 8 at 2.91 Å) and 4 Zr at 3.54 Å. Au has 5 Au (4 at 2.88 and 1 at 2.95 Å) and 5 Zr (1 at 2.89 and 4 at 2.91 Å).", "Formation energy: −0.639 eV per atom, from hcp Zr (space group P6_3/mmc) and fcc Au (space group Fm-3m).", "Magnetism: no moments. No lower state came from starting with parallel spins.", "Band gap (PBEsol): none, so it is a metal. The density of states at the Fermi level, averaged over about 0.1 eV, is 0.56 per eV per atom."]}, "run_times": {"this_calculation": ["VASP, PBEsol single point, 3 runs (3 atoms, light settings): from 11 s (512 k-points) to 24 s (512 k-points, spin-polarised) on 16 vCPUs (Intel Xeon), summing to 50 s.", "The learned potential PET-OMat, finite-difference Hessian to precondition DFT's relaxation, 2 runs (3 atoms): 8 to 9 s each on 4 vCPUs (AMD EPYC).", "VASP, PBEsol relaxation, 2 runs (3 atoms): 33 s (400 k-points, 4 steps) and 69 s (1,944 k-points, 3 steps) on 16 vCPUs (Intel Xeon).", "VASP, PBEsol single point with band energies (3 atoms, 864 k-points, bands at 184 k-points): 27 s on 16 vCPUs (Intel Xeon).", "Together these used 49 vCPU-minutes."]}}